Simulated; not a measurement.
{"subject": "A step of wet etching: the Si–O bond of SiH₂(OH)–OSiH₃, attacked in water by HF, with 3 further water molecules", "context": "The cluster is a free molecule that stands for one site of hydrogen silsesquioxane, with no lattice to hold it. The etchant is met in dilute HF. Clusters and etchants are crossed systematically, so this needn't be a workable etch, and one step's rate isn't a film's etch rate.", "cluster_smiles": "O[SiH2:1][O:2][SiH3]", "etchant_smiles": "[FH:3]", "numbered_atoms": "1 is the centre, 2 leaves it, and 3 or an atom like it attacks. Protons on N, O, S and halogens are free to move, so the names are of the starting forms.", "total_charge": 0, "method": {"search": "A learned potential (OrbMol-v2), with a correction for the solvent that we fitted to DFT, searched at random for the complexes, intermediates and saddles, with protons passing directly or by way of the other molecules. It kept only paths on which the named etchant breaks the named bond, though a water may bind the centre too, and which leave the cluster's other bonds whole. So an attack by another of the molecules, on another bond or on a capping group may be faster. Most of that search ran on a quicker network that we taught to copy the potential, which then refined the lowest. All structures are closed shells, so no path by way of radicals, or of the solid's own electrons and holes, was searched.", "structures_and_vibrations": "B3LYP-D4 in PySCF, in a C-PCM continuum of water with SMD's radii (but at least 2 Å for metals), then converged the lowest candidates, followed each saddle downhill to both its ends by relaxations in short steps, and gave the vibrations, by differences of its forces. Its basis is def2-SVP on H to F, and def2-TZVP on heavier atoms without the main groups' f functions, with diffuse functions on N, chalcogens and halogens. Every structure, vibration and energy here is from DFT or beyond. ", "energies": "Final energies are single points by PySCF, in the def2-TZVPD basis with density fitting, in SMD's continuum of water at 25 °C, with SMD18's radii for Br and I and at least 2 Å for each metal. Elements past Kr have def2's scalar-relativistic core potentials, and there is no other relativity, no spin–orbit coupling and no counterpoise correction. The second continuum is C-PCM, with 1.2 times the van der Waals radii (1.32 Å for H, and at least 2.4 Å for metals) and no surface tensions. The values in a vacuum are on the same structures. There most ions with two or more negative charges don't bind their last electrons, which only the basis holds in. CCSD(T) is a composite estimate of its basis limit in a vacuum, with ωB97M-V's solvation energy added: Hartree–Fock in quadruple zeta, MP2's correlation extrapolated from triple and quadruple zeta (both by PySCF), and Psi4's DLPNO-CCSD(T) less its local MP2 in triple zeta, with its normal cut-offs, but for a tight one on pairs and looser ones on triples. The bases are jun-cc-pV(n+d)Z for H, B to F and Al to Cl, cc-pwCVnZ for the d block, and aug-cc-pwCVnZ less its highest diffuse shell for the heavier p block, with core potentials from Cu on. The d block's outer cores and the heavier p block's d shells are correlated, and other cores are frozen. On 14 small reactions of ours, the local approximation was 0.014 eV (0.6% of their mean size) from canonical CCSD(T) on average, and at most 0.04 eV (3%), and bound every complex a little too weakly.", "charges_and_bond_orders": "Charges, Wiberg's bond orders (both in intrinsic atomic orbitals) and frontier levels are ωB97M-V's in SMD. Atoms are numbered by their lines in that point's own structure, and angles are in degrees.", "free_energies": "A free energy adds to each method's energy the zero-point and thermal terms of a rigid rotor and harmonic oscillator, with Grimme's free-rotor entropy for soft modes, at 1 mol/L. Each state is the lowest arrangement that was found for it, with no symmetry number or entropy of conformers, so values are for one bond. Changes of conformer and of hydrogen bonds, the moves of protons away from an intermediate's centre or within the reactants' and products' complexes, and a metal's uptake of water are all taken to be fast.", "barriers_and_rates": "The barrier is the largest rise in free energy along the path, from the separate reactants, their complex, or any intermediate that is reached before that rise's top. B3LYP-D4, with estimated thermal terms, judges which minima off the path are so reached. But where such a minimum seemed deep enough to raise the barrier, and its way in lay within about 30 kJ/mol of that top, ωB97M-V at 25 °C settles it for all methods. Every method's barrier is along the path that is lowest by ωB97M-V, which needn't be its own lowest. Rates are Eyring's, with no tunnelling or recrossing. The continuum is that of pure water at 25 °C at every temperature, which is a rough stand-in for a hot or concentrated bath, and its own entropy is counted in the energy. Bringing molecules together costs a gas's entropy here, so a barrier from the separate reactants probably grows too fast with temperature, by roughly 15 kJ/mol in 100 K, and these rates give no reliable activation energy."}, "known_errors": "These calculations missed their check against measurements, in every method. On 31 measured rates of molecules in water, ωB97M-V's barriers are 13 kJ/mol (17%) off on average, which is over a hundredfold in rate. It orders 49 of 53 clearly different pairs of molecules' rates rightly, but its differences are about as far off as the measured ones are large. Against 19 etch rates of Si, Ge and their compounds, each taken as one site's barrier, it's 27 kJ/mol (30%) off, and orders only 16 of 21 clear pairs rightly, so it doesn't predict selectivities. Its 22 activation energies are 30 kJ/mol (51%) too low on average. No molecule tested an oxidation, fluoride's attack on Si, or any bond of Si or Ge but Si–O, and nothing tested HfO₂, ZrO₂, a low-k film or any III–V compound but AlN. For Si–O bonds, ωB97M-V's barriers are 13 kJ/mol (19%) too high on average for four methylsiloxanes with H₃O⁺ and OH⁻, but 30 (30%) too low against six etch rates of silica. In our own tests, three new searches in place of the one, with an earlier and less thorough way of following them up, moved 102 barriers by 4 kJ/mol (6%) on average, 13 of them by over 10, and by at most 26. Converging and vibrating the structures again in a triple-zeta basis on every atom moved 21 smaller cases' barriers by 1.2 kJ/mol (1.4%) on average, and by at most 4. The forces leave out the grid's response. Adding it, on a finer grid, moved 34 structures' free energies by 0.3 kJ/mol on average (0.4% of a typical barrier), and by at most 3.", "separate_reactants": {"about": "The zero of every level is the cluster alone at 1 mol/L, and the etchant together with its waters at 1 mol/L, each in the continuum.", "cluster": {"centre": "Si2", "centre's_charge": 1.41, "centre's_neighbours": [{"atoms": "Si2–O3", "group": "O(Si), which leaves", "length_ang": 1.636, "bond_order": 0.73, "charge": -1.02, "hydrogen_bonds_accepted": 0}, {"atoms": "Si2–O1", "group": "OH", "length_ang": 1.65, "bond_order": 0.77, "charge": -0.91, "hydrogen_bonds_accepted": 0, "angle_from_the_leaving_atom": 112}, {"atoms": "Si2–H6", "group": "H", "length_ang": 1.478, "bond_order": 0.87, "charge": -0.2, "angle_from_the_leaving_atom": 107}, {"atoms": "Si2–H7", "group": "H", "length_ang": 1.476, "bond_order": 0.88, "charge": -0.2, "angle_from_the_leaving_atom": 110}], "highest_filled_eV": -10.91, "lowest_empty_eV": 0.917, "imaginary_modes_counted_as_real_per_cm": ["26i"]}, "etchant_with_its_waters": {"molecules": "HF + 3 H₂O", "highest_filled_eV": -11.694}}, "mechanism": "associative: the centre takes a new group, and the bond breaks afterwards", "lowest_path_found": [{"point": "the reactants' complex", "molecules": "Si₂H₆O₂ + HF + 3 H₂O", "free_energy_at_25_C_kJ_per_mol": {"ωB97M-V": 22.1, "PBE0-D3(BJ)": 16.3, "r²SCAN-D4": 17.4, "LC-ωPBE-D3(BJ)": 20.3, "CCSD(T)": 24.7, "ωB97M-V in C-PCM": 22.3}, "energy_without_thermal_terms_by_ωB97M-V_kJ_per_mol": -28.1, "centre": "Si2", "centre's_charge": 1.39, "centre's_neighbours": [{"atoms": "Si2–O3", "group": "O(Si), which leaves", "length_ang": 1.638, "bond_order": 0.72, "charge": -1.02, "hydrogen_bonds_accepted": 0}, {"atoms": "Si2–O1", "group": "OH", "length_ang": 1.645, "bond_order": 0.77, "charge": -0.9, "hydrogen_bonds_accepted": 1, "angle_from_the_leaving_atom": 111}, {"atoms": "Si2–H10", "group": "H", "length_ang": 1.479, "bond_order": 0.87, "charge": -0.2, "angle_from_the_leaving_atom": 107}, {"atoms": "Si2–H11", "group": "H", "length_ang": 1.476, "bond_order": 0.88, "charge": -0.19, "angle_from_the_leaving_atom": 109}]}, {"point": "saddle 1", "what": "Between the two ends of its descents, Si2–F5 forms, H15 moves from F5 to O8 and H21 moves from O8 to O6.", "unstable_mode_per_cm": "473i", "that_mode_mostly_changes": ["O6–H21", "O8–H21"], "free_energy_at_25_C_kJ_per_mol": {"ωB97M-V": 47.2, "PBE0-D3(BJ)": 44.1, "r²SCAN-D4": 37.2, "LC-ωPBE-D3(BJ)": 46.2, "CCSD(T)": 60.1, "ωB97M-V in C-PCM": 58.9}, "energy_without_thermal_terms_by_ωB97M-V_kJ_per_mol": -9.6, "centre": "Si2", "centre's_charge": 1.38, "centre's_neighbours": [{"atoms": "Si2–O3", "group": "O(Si), which leaves", "length_ang": 1.733, "bond_order": 0.58, "charge": -1.04, "hydrogen_bonds_accepted": 0}, {"atoms": "Si2–O1", "group": "OH", "length_ang": 1.699, "bond_order": 0.67, "charge": -0.88, "hydrogen_bonds_accepted": 1, "angle_from_the_leaving_atom": 94}, {"atoms": "Si2–F5", "group": "F", "length_ang": 1.904, "bond_order": 0.34, "charge": -0.64, "hydrogen_bonds_accepted": 1, "angle_from_the_leaving_atom": 180}, {"atoms": "Si2–H10", "group": "H", "length_ang": 1.485, "bond_order": 0.84, "charge": -0.25, "angle_from_the_leaving_atom": 95}, {"atoms": "Si2–H11", "group": "H", "length_ang": 1.479, "bond_order": 0.86, "charge": -0.22, "angle_from_the_leaving_atom": 95}], "other_changing_bonds": [{"atoms": "F5–H15", "length_ang": 1.505, "bond_order": 0.16}, {"atoms": "O6–H21", "length_ang": 1.227, "bond_order": 0.4}, {"atoms": "O8–H21", "length_ang": 1.191, "bond_order": 0.43}]}, {"point": "intermediate 1", "what": "an adduct", "molecules": "Si₂H₆O₂F⁻ + H₃O⁺ + 2 H₂O", "free_energy_at_25_C_kJ_per_mol": {"ωB97M-V": 42.3, "PBE0-D3(BJ)": 40.5, "r²SCAN-D4": 35.8, "LC-ωPBE-D3(BJ)": 42.0, "CCSD(T)": 50.3, "ωB97M-V in C-PCM": 50.7}, "energy_without_thermal_terms_by_ωB97M-V_kJ_per_mol": -20.8, "centre": "Si2", "centre's_charge": 1.41, "centre's_neighbours": [{"atoms": "Si2–O3", "group": "O(Si), which leaves", "length_ang": 1.795, "bond_order": 0.51, "charge": -1.02, "hydrogen_bonds_accepted": 1}, {"atoms": "Si2–O1", "group": "OH", "length_ang": 1.717, "bond_order": 0.63, "charge": -0.85, "hydrogen_bonds_accepted": 1, "angle_from_the_leaving_atom": 90}, {"atoms": "Si2–F5", "group": "F", "length_ang": 1.759, "bond_order": 0.45, "charge": -0.69, "hydrogen_bonds_accepted": 0, "angle_from_the_leaving_atom": 179}, {"atoms": "Si2–H10", "group": "H", "length_ang": 1.484, "bond_order": 0.84, "charge": -0.24, "angle_from_the_leaving_atom": 90}, {"atoms": "Si2–H11", "group": "H", "length_ang": 1.49, "bond_order": 0.84, "charge": -0.24, "angle_from_the_leaving_atom": 92}], "imaginary_modes_counted_as_real_per_cm": ["26i"]}, {"point": "saddle 2", "what": "Between the two ends of its descents, H17 moves from O6 to O3.", "unstable_mode_per_cm": "534i", "that_mode_mostly_changes": ["O6–H17", "O3–H17"], "free_energy_at_25_C_kJ_per_mol": {"ωB97M-V": 33.7, "PBE0-D3(BJ)": 31.7, "r²SCAN-D4": 27.6, "LC-ωPBE-D3(BJ)": 33.3, "CCSD(T)": 40.6, "ωB97M-V in C-PCM": 38.2}, "energy_without_thermal_terms_by_ωB97M-V_kJ_per_mol": -19.9, "note": "By ωB97M-V, with the thermal terms, it lies under a neighbouring minimum, and so is no barrier from that side.", "centre": "Si2", "centre's_charge": 1.41, "centre's_neighbours": [{"atoms": "Si2–O3", "group": "OH(Si), which leaves", "length_ang": 1.916, "bond_order": 0.4, "charge": -0.92, "hydrogen_bonds_accepted": 0}, {"atoms": "Si2–O1", "group": "OH", "length_ang": 1.69, "bond_order": 0.68, "charge": -0.88, "hydrogen_bonds_accepted": 1, "angle_from_the_leaving_atom": 88}, {"atoms": "Si2–F5", "group": "F", "length_ang": 1.721, "bond_order": 0.48, "charge": -0.67, "hydrogen_bonds_accepted": 0, "angle_from_the_leaving_atom": 179}, {"atoms": "Si2–H10", "group": "H", "length_ang": 1.478, "bond_order": 0.85, "charge": -0.23, "angle_from_the_leaving_atom": 87}, {"atoms": "Si2–H11", "group": "H", "length_ang": 1.483, "bond_order": 0.84, "charge": -0.23, "angle_from_the_leaving_atom": 87}], "other_changing_bonds": [{"atoms": "O3–H17", "length_ang": 1.192, "bond_order": 0.43}, {"atoms": "O6–H17", "length_ang": 1.223, "bond_order": 0.4}]}, {"point": "intermediate 2", "what": "an adduct", "molecules": "Si₂H₇O₂F + 3 H₂O", "free_energy_at_25_C_kJ_per_mol": {"ωB97M-V": 29.9, "PBE0-D3(BJ)": 31.9, "r²SCAN-D4": 30.4, "LC-ωPBE-D3(BJ)": 32.0, "CCSD(T)": 35.0, "ωB97M-V in C-PCM": 30.1}, "energy_without_thermal_terms_by_ωB97M-V_kJ_per_mol": -29.2, "centre": "Si2", "centre's_charge": 1.42, "centre's_neighbours": [{"atoms": "Si2–O3", "group": "OH(Si), which leaves", "length_ang": 2.061, "bond_order": 0.3, "charge": -0.86, "hydrogen_bonds_accepted": 0}, {"atoms": "Si2–O1", "group": "OH", "length_ang": 1.679, "bond_order": 0.69, "charge": -0.88, "hydrogen_bonds_accepted": 1, "angle_from_the_leaving_atom": 85}, {"atoms": "Si2–F5", "group": "F", "length_ang": 1.69, "bond_order": 0.52, "charge": -0.65, "hydrogen_bonds_accepted": 0, "angle_from_the_leaving_atom": 179}, {"atoms": "Si2–H10", "group": "H", "length_ang": 1.472, "bond_order": 0.86, "charge": -0.22, "angle_from_the_leaving_atom": 83}, {"atoms": "Si2–H11", "group": "H", "length_ang": 1.473, "bond_order": 0.86, "charge": -0.22, "angle_from_the_leaving_atom": 84}]}, {"point": "saddle 3", "what": "Between the two ends of its descents, Si2–O3 breaks.", "unstable_mode_per_cm": "104i", "that_mode_mostly_changes": ["Si2–O3"], "free_energy_at_25_C_kJ_per_mol": {"ωB97M-V": 29.5, "PBE0-D3(BJ)": 33.1, "r²SCAN-D4": 32.3, "LC-ωPBE-D3(BJ)": 34.0, "CCSD(T)": 32.4, "ωB97M-V in C-PCM": 29.2}, "energy_without_thermal_terms_by_ωB97M-V_kJ_per_mol": -24.8, "note": "By ωB97M-V, with the thermal terms, it lies under a neighbouring minimum, and so is no barrier from that side.", "centre": "Si2", "centre's_charge": 1.44, "centre's_neighbours": [{"atoms": "Si2–O3", "group": "OH(Si), which leaves", "length_ang": 2.59, "bond_order": 0.12, "charge": -0.9, "hydrogen_bonds_accepted": 0}, {"atoms": "Si2–O1", "group": "OH", "length_ang": 1.653, "bond_order": 0.73, "charge": -0.88, "hydrogen_bonds_accepted": 1, "angle_from_the_leaving_atom": 82}, {"atoms": "Si2–F5", "group": "F", "length_ang": 1.644, "bond_order": 0.58, "charge": -0.61, "hydrogen_bonds_accepted": 0, "angle_from_the_leaving_atom": 174}, {"atoms": "Si2–H10", "group": "H", "length_ang": 1.469, "bond_order": 0.87, "charge": -0.2, "angle_from_the_leaving_atom": 75}, {"atoms": "Si2–H11", "group": "H", "length_ang": 1.465, "bond_order": 0.89, "charge": -0.19, "angle_from_the_leaving_atom": 74}]}, {"point": "the products' complex", "molecules": "SiH₃OF + SiH₄O + 3 H₂O", "free_energy_at_25_C_kJ_per_mol": {"ωB97M-V": 17.7, "PBE0-D3(BJ)": 16.4, "r²SCAN-D4": 14.4, "LC-ωPBE-D3(BJ)": 20.7, "CCSD(T)": 18.4, "ωB97M-V in C-PCM": 18.2}, "energy_without_thermal_terms_by_ωB97M-V_kJ_per_mol": -35.1, "centre": "Si2", "centre's_charge": 1.44, "centre's_neighbours": [{"atoms": "Si2–O3", "group": "OH(Si), which leaves", "length_ang": 3.971, "bond_order": 0, "charge": -0.91, "hydrogen_bonds_accepted": 1}, {"atoms": "Si2–O1", "group": "OH", "length_ang": 1.63, "bond_order": 0.81, "charge": -0.91, "hydrogen_bonds_accepted": 1}, {"atoms": "Si2–F5", "group": "F", "length_ang": 1.627, "bond_order": 0.6, "charge": -0.6, "hydrogen_bonds_accepted": 0}, {"atoms": "Si2–H10", "group": "H", "length_ang": 1.476, "bond_order": 0.88, "charge": -0.2}, {"atoms": "Si2–H11", "group": "H", "length_ang": 1.473, "bond_order": 0.89, "charge": -0.19}]}], "barrier": {"at_25_C_kJ_per_mol": {"ωB97M-V": 47.2, "PBE0-D3(BJ)": 44.1, "r²SCAN-D4": 37.2, "LC-ωPBE-D3(BJ)": 46.2, "CCSD(T)": 60.1, "ωB97M-V in C-PCM": 58.9}, "range_over_the_methods_kJ_per_mol": 22.9, "that_range_as_percent_of_ωB97M-V's_barrier": 49, "by_ωB97M-V_it_runs": "from the separate reactants to saddle 1", "its_parts_by_ωB97M-V_kJ_per_mol": {"energy_in_a_vacuum": 27.5, "the_continuum": -37.2, "zero_point_energy": 4.7, "thermal_enthalpy": -2.7, "minus_T_times_entropy": 54.9}, "the_same_rise_by_the_structures'_B3LYP-D4_kJ_per_mol": 55.0}, "rates": [{"celsius": 25, "barrier_by_ωB97M-V_kJ_per_mol": 47.2, "log10_of_the_rate_per_second_with_1_mol_per_L_of_etchant": {"ωB97M-V": 4.5, "PBE0-D3(BJ)": 5.1, "r²SCAN-D4": 6.3, "LC-ωPBE-D3(BJ)": 4.7, "CCSD(T)": 2.3, "ωB97M-V in C-PCM": 2.5}, "log10_of_the_dilute_rate_constant_from_the_separate_reactants_by_ωB97M-V_L_per_mol_s": 4.5}, {"celsius": 80, "barrier_by_ωB97M-V_kJ_per_mol": 57.7, "log10_of_the_rate_per_second_with_1_mol_per_L_of_etchant": {"ωB97M-V": 4.3, "PBE0-D3(BJ)": 4.8, "r²SCAN-D4": 5.8, "LC-ωPBE-D3(BJ)": 4.5, "CCSD(T)": 2.4, "ωB97M-V in C-PCM": 2.6}}], "net_reaction": {"about": "That bond's reaction with the neutral reagent, between separate molecules in the continuum with no explicit water, each at 1 mol/L but for water, which is pure. Against eight measured equilibria, ωB97M-V's net reactions are 28 kJ/mol (109%) too favourable for the four in which HF replaces a borate's OH, and 6 (47%) off on average for the rest. Against the NBS tables (Wagman et al., J. Phys. Chem. Ref. Data 11, Suppl. 2, 1982), ωB97M-V in SMD hydrates a lone HF 14 kJ/mol (43%) too weakly, and a water 4 kJ/mol (16%) too strongly, which by itself makes the side with HF too high.", "smiles": "F + O[SiH2]O[SiH3] >> O[SiH2]F + O[SiH3]", "free_energy_at_25_C_kJ_per_mol": {"ωB97M-V": -28.9, "PBE0-D3(BJ)": -26.6, "r²SCAN-D4": -30.8, "LC-ωPBE-D3(BJ)": -26.2, "CCSD(T)": -26.7, "ωB97M-V in C-PCM": -25.6}, "energy_without_thermal_terms_by_ωB97M-V_kJ_per_mol": -25.7}, "other_saddles_or_held_points": {"about": "These are the structures' own B3LYP-D4 energies, with no thermal terms, above the reactants' complex. None is on the paths above.", "list": [{"between": ["intermediate 1", "an adduct"], "is_a_saddle": true, "energy_kJ_per_mol": 27.6, "changing_bonds_ang": ["O–H 1.14", "O–H 1.28"]}, {"between": ["the reactants' complex", "an adduct"], "is_a_saddle": true, "energy_kJ_per_mol": 52.8, "changing_bonds_ang": ["O–H 1.58", "Si–F 1.89", "F–H 1.49", "O–H 1.27", "O–H 1.15"]}]}, "starts_in_the_search": 9808, "series": ["Si–OSiH₃, with OH or H on the centre, in which what changes is the number of H groups on the centre", "SiH₂(OH)–OSiH₃ with each etchant"], "structures_ang": {"the separate cluster": ["O -1.043 -1.173 1.556", "Si -1.150 -0.812 -0.051", "O 0.194 -0.055 -0.597", "Si 1.267 1.188 -0.461", "H -0.417 -1.856 1.844", "H -1.301 -2.042 -0.856", "H -2.314 0.089 -0.155", "H 2.068 1.238 -1.705", "H 2.157 0.955 0.702", "H 0.539 2.468 -0.278"], "the reactants' complex": ["O -0.971 -1.403 0.715", "Si 0.401 -2.258 1.022", "O 1.733 -1.454 0.508", "Si 2.412 -0.066 -0.061", "F -0.920 1.619 -2.249", "O -1.669 -0.964 -1.798", "O -1.191 1.103 1.819", "O -0.461 2.710 -0.162", "H -1.245 -1.265 -0.242", "H 0.374 -3.560 0.321", "H 0.467 -2.418 2.488", "H 3.876 -0.275 -0.137", "H 2.114 1.063 0.853", "H 1.878 0.241 -1.409", "H -0.704 2.084 -1.352", "H -1.189 -1.537 -2.416", "H -1.379 -0.050 -2.017", "H -2.104 1.257 2.105", "H -1.179 0.184 1.459", "H -0.731 2.116 0.601", "H 0.489 2.874 -0.048"], "saddle 1": ["O 0.531 0.375 -1.597", "Si 1.055 -1.059 -0.850", "O -0.300 -1.979 -1.416", "Si -1.850 -2.218 -0.976", "F 2.550 -0.058 -0.226", "O -0.356 1.455 2.059", "O -1.465 1.680 -0.285", "O 2.036 1.480 1.703", "H 1.190 1.084 -1.549", "H 0.747 -1.235 0.592", "H 2.062 -1.881 -1.556", "H -2.759 -1.220 -1.605", "H -2.285 -3.572 -1.407", "H -2.017 -2.114 0.500", "H 2.275 0.879 0.919", "H -0.597 0.597 2.448", "H -0.841 1.516 1.168", "H -0.826 1.183 -0.856", "H -2.321 1.238 -0.399", "H 2.316 2.381 1.469", "H 0.856 1.468 1.865"], "intermediate 1": ["O 1.658 -0.706 -0.374", "Si 1.055 -0.314 -1.933", "O -0.425 0.369 -1.181", "Si -0.714 1.888 -0.638", "F 2.509 -1.004 -2.642", "O -0.061 0.729 3.092", "O -1.920 -1.470 0.071", "O 0.165 -1.356 1.562", "H 0.821 -1.086 0.803", "H 0.237 -1.327 -2.645", "H 1.430 1.008 -2.508", "H -2.034 1.902 0.041", "H 0.321 2.336 0.336", "H -0.741 2.870 -1.754", "H 2.517 -1.156 -0.393", "H 0.312 1.504 2.639", "H -0.990 0.963 3.254", "H -2.000 -2.292 -0.437", "H -1.471 -0.818 -0.534", "H -0.726 -1.497 1.074", "H 0.057 -0.544 2.166"], "saddle 2": ["O -2.019 0.311 -0.111", "Si -0.864 1.483 -0.497", "O 0.300 0.054 -1.020", "Si 0.564 -0.462 -2.579", "F -1.890 2.789 -0.047", "O 1.105 -1.241 0.851", "O 2.036 0.589 2.566", "O -1.394 -1.789 1.552", "H 0.238 -1.569 1.232", "H 0.142 1.825 0.531", "H -0.783 1.956 -1.901", "H 1.331 0.556 -3.336", "H -0.728 -0.704 -3.263", "H 1.341 -1.721 -2.499", "H 1.485 -0.597 1.514", "H -2.855 0.694 0.195", "H 0.734 -0.586 -0.113", "H 1.712 1.435 2.214", "H 3.002 0.681 2.578", "H -1.708 -1.085 0.932", "H -1.749 -2.620 1.200"], "intermediate 2": ["O -0.064 1.958 0.280", "Si 1.458 1.500 -0.261", "O 1.026 -0.297 0.651", "Si 0.612 -0.533 2.258", "F 1.824 2.956 -1.036", "O -1.871 -1.438 -1.910", "O -2.395 0.547 -0.120", "O 0.520 -2.205 -0.965", "H -0.283 2.887 0.108", "H 1.541 0.657 -1.465", "H 2.553 1.568 0.722", "H -0.858 -0.502 2.428", "H 1.138 -1.848 2.688", "H 1.245 0.567 3.016", "H -1.849 -1.034 -2.791", "H 1.169 -2.251 -1.683", "H -2.087 -0.695 -1.288", "H -2.625 0.146 0.732", "H -1.554 1.034 0.050", "H 0.844 -1.063 -0.016", "H -0.344 -1.953 -1.396"], "saddle 3": ["O -0.234 0.562 -1.933", "Si 0.428 1.904 -1.229", "O 1.468 0.121 0.334", "Si 2.067 -1.285 -0.297", "F -0.150 3.154 -2.127", "O 0.135 0.042 2.618", "O -2.395 -0.473 1.790", "O -1.926 -1.295 -0.771", "H -1.418 -2.119 -0.723", "H 1.879 2.041 -1.411", "H -0.155 2.131 0.097", "H 3.072 -1.886 0.618", "H 0.994 -2.284 -0.534", "H 2.715 -0.931 -1.580", "H -0.816 -0.097 2.364", "H 0.975 0.097 1.207", "H 0.158 0.898 3.072", "H -2.261 -0.754 0.849", "H -2.961 0.313 1.741", "H -0.262 0.507 -2.901", "H -1.312 -0.647 -1.185"], "the products' complex": ["O -1.632 -1.117 -0.857", "Si -2.400 -0.129 0.188", "O 1.499 0.037 0.923", "Si 1.320 0.681 2.436", "F -1.804 1.377 0.041", "O -0.229 0.172 -2.936", "O 0.537 -2.304 -0.023", "O 1.404 1.552 -1.234", "H -0.820 -1.629 -0.537", "H -2.167 -0.527 1.590", "H -3.819 -0.032 -0.194", "H 0.132 1.569 2.505", "H 2.520 1.463 2.832", "H 1.147 -0.464 3.359", "H 1.487 0.632 0.114", "H -0.810 -0.298 -2.299", "H -0.826 0.741 -3.446", "H 0.389 -2.935 0.698", "H 0.966 -1.516 0.397", "H 0.835 1.085 -1.898", "H 2.271 1.642 -1.657"]}, "run_times": ["search by a learned potential (OrbMol-v2) plus a model of solvation, 2 runs (11 to 21 atoms): 238 to 1,257 s each on 16 vCPUs (AMD EPYC).", "convergence of saddles, with the descents to their ends, by B3LYP-D4 in C-PCM water, in PySCF, 5 runs (21 atoms): 285 to 417 s each on 8 vCPUs (AMD EPYC, Intel Xeon).", "relaxation of the lowest candidates by B3LYP-D4 in C-PCM water, in PySCF, 4 runs (21 atoms): 217 to 323 s each on 8 vCPUs (AMD EPYC, Intel Xeon).", "vibrations by B3LYP-D4 in C-PCM water, in PySCF, 7 runs (21 atoms): 269 to 423 s each on 16 vCPUs (AMD EPYC, Intel Xeon).", "def2-TZVPD single points in PySCF, in four functionals in SMD water, and in ωB97M-V also in C-PCM and a vacuum, 14 runs (2 to 21 atoms): 11 to 418 s each on 4 vCPUs (AMD EPYC, Intel Xeon).", "search by a learned potential (OrbMol-v2) plus a model of solvation, 4 runs (2 to 10 atoms): 11 to 256 s each on 4 vCPUs (AMD EPYC).", "relaxation of the lowest candidates by B3LYP-D4 in C-PCM water, in PySCF, 5 runs (2 to 11 atoms): 12 to 348 s each on 4 vCPUs (AMD EPYC, Intel Xeon).", "vibrations by B3LYP-D4 in C-PCM water, in PySCF, 5 runs (2 to 11 atoms): 7 to 143 s each on 4 vCPUs (AMD EPYC, Intel Xeon)."]}